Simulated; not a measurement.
{"formula": "Ac2CoPuO8", "space_group": "P-1", "property": "effective masses", "method": {"name": "r²SCAN+U without spin–orbit coupling or phonons, as the bare bands' conductivity masses, averaged over each edge's carriers at 300 K", "program": "The DFT code and BoltzTraP2 26.3.1"}, "notes": ["A carrier's mass is the harmonic mean over directions.", "The distance to the next band is the least at one k-point, among the states within 0.1 eV of the edge.", "A density-of-states mass is that of one band with both spins which would hold as many carriers.", "The moments are held in their order, which a real crystal may have lost at 300 K. Another order, even of nearly the same energy, can halve or double a heavy mass.", "These masses can depend strongly on the U, and with the same U two codes differed by a quarter in one of our tests. Real carriers in such a crystal may hop as small polarons, which are left out.", "In reality an actinide's 5f bands are much changed by spin–orbit coupling and by correlation, which are left out, so the figures for any edge that is made of them are only a rough guide.", "Coordinates of k are in the reciprocal axes of the conventional cell.", "The remaining notes are on the crystal's structure and ground state.", "A partly filled 5f shell has several states in r²SCAN, and a calculation can end in one that is up to 0.1 eV per atom above the lowest, with another gap and another ranking of the magnetic orders.", "r²SCAN puts the filled 5f levels of plutonium too high and the empty ones too low, so the real gap may be much wider than r²SCAN's, as it was by 1.5 to 2 eV in our tests of three dioxides.", "r²SCAN+U can choose the wrong magnetic order, or give one to a crystal that really has none."], "caution": "Some of these results are doubtful; see the notes after them.", "structure": {"cell": {"a": 4.614, "b": 5.312, "c": 7.719, "alpha": 78.79, "beta": 83.9, "gamma": 79.74}, "sites": [["Co", "1a", 0, 0, 0], ["Ac", "2i", 0.4434, 0.4172, 0.7717], ["Pu", "1b", 0, 0, 0.5], ["O", "2i", 0.0113, 0.1611, 0.7587], ["O", "2i", 0.1112, 0.2856, 0.3438], ["O", "2i", 0.3108, 0.7574, 0.9543], ["O", "2i", 0.3849, 0.7864, 0.4987]], "relaxed_in": "r²SCAN+U (U = 2.3 eV on Co)", "starting_structure": "a calculated one from the Alexandria database"}, "values": {"electron_mass_mₑ": 2.2, "electron_masses_by_direction_mₑ": {"at 11° from the normal to the ab plane": 1.2, "at 16° from the normal to the ac plane": 3.1, "at 17° from a": 4.4}, "electron_density_of_states_mass_mₑ": 1.4, "effective_density_of_conduction_states_at_300_K_per_cm3": 4.4e+19, "conduction_bottom_at": "zone-boundary point k = (0.5, 0.5, 0.5)", "distance_to_the_next_conduction_band_of_its_spin_eV": 0.34, "distance_to_the_conduction_bottom_of_the_other_spin_eV": 0.29, "hole_mass_mₑ": 5.1, "hole_masses_by_direction_mₑ": {"at 14° from the normal to the ac plane": 3.1, "at 6° from a": 5.4, "at 4° from the normal to the ab plane": 13}, "hole_density_of_states_mass_mₑ": 4.1, "effective_density_of_valence_states_at_300_K_per_cm3": 2.1e+20, "valence_top_at": "near k = (0.02, 0.43, 0.21)", "distance_to_the_next_valence_band_of_its_spin_eV": 0.51, "distance_to_the_valence_top_of_the_other_spin_eV": 0.39}, "ground_state": {"method": "r²SCAN+U", "program": "dft", "energy_above_hull_meV_per_atom": 96, "magnetic_order": "ferromagnetic", "kind_of_order_is_decided_in_this_method": false}, "notes_on_the_results": {"notes": ["HSE06 puts the valence top at zone-boundary point k = (0.5, 0, 0), so the holes' masses may differ from these.", "The gap of these bands, 0.85 eV, is well under HSE06's, 2.05, so their edges may be other states than the real ones, or have other shapes.", "The remaining notes are on the crystal's structure and ground state.", "The ground state's moments on plutonium are the spins alone, without the orbital moments that spin–orbit coupling brings. The real moments on plutonium, and their order, may be quite different, or they may vanish.", "The magnetic order is undecided, since the lowest states are too close to rank with confidence.", "The gap depends on the order: in r²SCAN+U and on the same k-points, another state, with opposed spins and no net moment, has a gap that is 0.15 eV wider."], "on_the_method": {"known_error": "We have no test on magnets or on bands as narrow as its holes', whose masses depend strongly on the functional and the U, and whose real carriers often hop as small polarons."}}, "run_times": {"this_property": ["r²SCAN+U single point with band energies, 6 runs (12 atoms, 240 k-points, spin-polarised): from 50 s (bands at 165 k-points) to 2.5 min (bands at 320 k-points) on 16 vCPUs, summing to 10 min.", "BoltzTraP2, band interpolation and Boltzmann transport (12 atoms, 5 bands, 572 irreducible k-points): 9 s on 4 vCPUs (AMD EPYC).", "Together these used 2.7 vCPU-hours."]}}